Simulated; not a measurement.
{"series": "Ions by the loss of AsH3 from GaClₙ(AsH3), in the gas", "what_changes": "the number of Cl ligands, n", "about": "These values are gathered from the members' own records, and the series may have further members that aren't given here. A pair of members is compared in the methods that have both. The methods disagree on it if two put it in opposite orders, each by more than any stated margin, and it's otherwise too close to tell if one is within that margin. Signs are counted likewise. A percentage is null where the mean size is within the margin. Agreement between methods doesn't show that they're right.", "quantities": [{"quantity": "the threshold at 0 K of dissociative ionisation, in eV", "methods_and_checks": ["A threshold is the least energy that an electron has to bring for the parts at rest, with no barrier or resonance calculated, and a negative one means that the step gives out energy. Single points in PySCF, in a triple-zeta basis with diffuse functions (quadruple zeta for CCSD(T)), on ωB97X-D3(BJ) structures, with a shared spin–orbit shift and, unless the value is vertical, zero-point energy. A member may never have been made. Each ion has the lowest form that any start reached. Other isomers weren't searched for, and may lie lower. The check that follows covers only the members that are marked as within it. On 16 measured thresholds of dissociative ionisation (of halomethanes, three hydrides and three carbonyls), ωB97M-V is off by a mean of 0.25 eV (2.1%), which passes the limit of 3% that was set beforehand, as do its trends."], "members": [{"member": "e⁻ + Ga(AsH3) → Ga⁺ + AsH3 + 2 e⁻", "ωB97M-V": 6.0, "PBE0-D3(BJ)": 6.29, "r²SCAN-D4": 6.43, "B2GP-PLYP-D3(BJ)": 6.16, "CCSD(T)": 6.07}, {"member": "e⁻ + GaCl(AsH3) → GaCl⁺ + AsH3 + 2 e⁻", "ωB97M-V": 10.02, "PBE0-D3(BJ)": 9.97, "r²SCAN-D4": 9.95, "B2GP-PLYP-D3(BJ)": 10.0, "CCSD(T)": 10.02}, {"member": "e⁻ + GaCl2(AsH3) → GaCl2⁺ + AsH3 + 2 e⁻", "ωB97M-V": 8.44, "PBE0-D3(BJ)": 8.58, "r²SCAN-D4": 8.66, "B2GP-PLYP-D3(BJ)": 8.52, "CCSD(T)": 8.45}], "agreement": {"margin": 0.05, "all methods": {"on_each_member's_sign": {"agree": 3, "disagree": 0}, "on_each_pair's_order": {"agree": 3, "disagree": 0}}, "PBE0-D3(BJ) against ωB97M-V": {"on_each_member's_sign": {"agree": 3, "disagree": 0}, "on_each_pair's_order": {"agree": 3, "disagree": 0}, "mean_difference": 0.127, "mean_absolute_difference_as_percent_of_the_mean_size": 2.0, "mean_absolute_difference_in_changes_between_members_as_percent_of_their_mean_size": 8.5}, "r²SCAN-D4 against ωB97M-V": {"on_each_member's_sign": {"agree": 3, "disagree": 0}, "on_each_pair's_order": {"agree": 3, "disagree": 0}, "mean_difference": 0.193, "mean_absolute_difference_as_percent_of_the_mean_size": 2.9, "mean_absolute_difference_in_changes_between_members_as_percent_of_their_mean_size": 12.4}, "B2GP-PLYP-D3(BJ) against ωB97M-V": {"on_each_member's_sign": {"agree": 3, "disagree": 0}, "on_each_pair's_order": {"agree": 3, "disagree": 0}, "mean_difference": 0.0733, "mean_absolute_difference_as_percent_of_the_mean_size": 1.1, "mean_absolute_difference_in_changes_between_members_as_percent_of_their_mean_size": 4.5}, "CCSD(T) against ωB97M-V": {"on_each_member's_sign": {"agree": 3, "disagree": 0}, "on_each_pair's_order": {"agree": 3, "disagree": 0}, "mean_difference": 0.0267, "mean_absolute_difference_as_percent_of_the_mean_size": 0.3, "mean_absolute_difference_in_changes_between_members_as_percent_of_their_mean_size": 1.7}}}, {"quantity": "the threshold at 0 K of dissociative attachment, with the electron on what remains, in eV", "methods_and_checks": ["A threshold is the least energy that an electron has to bring for the parts at rest, with no barrier or resonance calculated, and a negative one means that the step gives out energy. Single points in PySCF, in a triple-zeta basis with diffuse functions (quadruple zeta for CCSD(T)), on ωB97X-D3(BJ) structures, with a shared spin–orbit shift and, unless the value is vertical, zero-point energy. A member may never have been made. Each ion has the lowest form that any start reached. Other isomers weren't searched for, and may lie lower. Thresholds of attachment aren't checked against measurements."], "members": [{"member": "e⁻ + Ga(AsH3) → Ga⁻ + AsH3", "note": "One determinant may give only part of the spin–orbit lowering of the free Ga⁻, so thresholds that produce it may be too high.", "ωB97M-V": -0.09, "PBE0-D3(BJ)": -0.08, "r²SCAN-D4": -0.15, "B2GP-PLYP-D3(BJ)": 0.04, "CCSD(T)": -0.15}, {"member": "e⁻ + GaCl(AsH3) → GaCl⁻ + AsH3", "ωB97M-V": -0.07, "PBE0-D3(BJ)": -0.12, "r²SCAN-D4": -0.21, "B2GP-PLYP-D3(BJ)": 0.0, "CCSD(T)": -0.11}, {"member": "e⁻ + GaCl2(AsH3) → GaCl2⁻ + AsH3", "ωB97M-V": -2.8, "PBE0-D3(BJ)": -2.57, "r²SCAN-D4": -2.55, "B2GP-PLYP-D3(BJ)": -2.62, "CCSD(T)": -2.77}], "agreement": {"margin": 0.05, "all methods": {"on_each_member's_sign": {"agree": 1, "disagree": 0, "too_close_to_tell": 2}, "on_each_pair's_order": {"agree": 2, "disagree": 0, "too_close_to_tell": 1}}, "PBE0-D3(BJ) against ωB97M-V": {"on_each_member's_sign": {"agree": 3, "disagree": 0}, "on_each_pair's_order": {"agree": 2, "disagree": 0, "too_close_to_tell": 1}, "mean_difference": 0.0633, "mean_absolute_difference_as_percent_of_the_mean_size": 9.8, "mean_absolute_difference_in_changes_between_members_as_percent_of_their_mean_size": 10.3}, "r²SCAN-D4 against ωB97M-V": {"on_each_member's_sign": {"agree": 3, "disagree": 0}, "on_each_pair's_order": {"agree": 2, "disagree": 0, "too_close_to_tell": 1}, "mean_difference": 0.0167, "mean_absolute_difference_as_percent_of_the_mean_size": 15.2, "mean_absolute_difference_in_changes_between_members_as_percent_of_their_mean_size": 14.3}, "B2GP-PLYP-D3(BJ) against ωB97M-V": {"on_each_member's_sign": {"agree": 1, "disagree": 0, "too_close_to_tell": 2}, "on_each_pair's_order": {"agree": 2, "disagree": 0, "too_close_to_tell": 1}, "mean_difference": 0.127, "mean_absolute_difference_as_percent_of_the_mean_size": 12.8, "mean_absolute_difference_in_changes_between_members_as_percent_of_their_mean_size": 4.0}, "CCSD(T) against ωB97M-V": {"on_each_member's_sign": {"agree": 3, "disagree": 0}, "on_each_pair's_order": {"agree": 2, "disagree": 0, "too_close_to_tell": 1}, "mean_difference": -0.0233, "mean_absolute_difference_as_percent_of_the_mean_size": 4.4, "mean_absolute_difference_in_changes_between_members_as_percent_of_their_mean_size": 3.3}}}]}